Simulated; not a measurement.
{"formula": "TaPdTe5", "space_group": "Cmcm", "property": "electric field gradients and quadrupole couplings", "method": {"name": "r²SCAN+rVV10", "program": "our DFT code", "known_error": "In our tests on 74 crystals, 83 quadrupole couplings of various elements lay typically 10% from the measured ones, and within 25% four times in five, though small ones can be far off."}, "notes": ["The gradients are for atoms at rest. Vzz is the tensor's principal value of largest size. A coupling is the size of eQVzz/h, for the isotope's tabulated quadrupole moment Q (Stone, IAEA, INDC(NDS)-0833, 2021). A site's number counts its element's sites in the structure's order.", "Spin–orbit coupling is left out, which can move the gradients at and beside Ta and Te. In our tests it moved some heavy elements' by next to nothing, and Bi's in Bi₂Se₃ by over half.", "The gradient at Pd is what is left of large parts that cancel. In our repeats of gradients over 0.3 × 10²¹ V/m² that passed our other checks, our DFT code's and VASP's sizes differed by over a quarter at 3 of 36 sites of Pd and 12 of 55 of Pt."], "caution": "Some of these results are doubtful; see the notes after them.", "structure": {"cell": {"a": 3.718, "b": 13.598, "c": 15.562}, "sites": [["Pd", "4a", 0, 0, 0], ["Ta", "4c", 0, 0.4877, 0.25], ["Te", "4c", 0, 0.8308, 0.25], ["Te", "8f", 0, 0.0985, 0.15], ["Te", "8f", 0, 0.3905, 0.0815]], "relaxed_in": "r²SCAN+rVV10", "starting_structure": "a guess, made by putting other elements into another crystal's structure, and relaxing or resizing it with learned potentials"}, "values": {"sites": {"Pd": {"Vzz_1e21_V_per_m2": -2.0, "asymmetry": 0.39, "Vzz_axis": "at 41° to its shortest bond (to Te)", "isotope": "105Pd", "quadrupole_coupling_size_MHz": 31.9, "highest_NQR_line_MHz": 9.3}, "Ta": {"Vzz_1e21_V_per_m2": -7.86, "asymmetry": 0.48, "isotope": "181Ta", "quadrupole_coupling_size_MHz": 602, "highest_NQR_line_MHz": 126}, "Te1": {"Vzz_1e21_V_per_m2": -21.6, "asymmetry": 0.66}, "Te2": {"Vzz_1e21_V_per_m2": 23.9, "asymmetry": 0.29}, "Te3": {"Vzz_1e21_V_per_m2": -27.0, "asymmetry": 0.1}}}, "ground_state": {"method": "r²SCAN+rVV10", "program": "our DFT code", "energy_above_hull_meV_per_atom": 0, "magnetic_order": "none"}, "notes_on_the_results": {"notes": ["At Pd, a coarser mesh of k-points changes the gradient by 19%.", "By Löwdin's projections, Pd's d orbitals hold 9.20 electrons, and dxy + dx²−y² − (dxz + dyz)/2 − dz² is +0.04, with z along the axis of Vzz. These counts move charge from anions to cations, so they compare only between sites with like neighbours, and to about 0.03 electron. A positive imbalance makes Vzz more positive, but uneven p orbitals, which aren't counted, often outweigh it.", "At Ta, Te1, Te2 and Te3, a coarser mesh of k-points may change the gradient by up to a quarter, or by 0.04 × 10²¹ V/m² where it is small."]}, "run_times": {"this_property": ["Our DFT code, r²SCAN+rVV10 single point with electric field gradients, 2 runs (14 atoms): 17 s (576 k-points) and 25 s (324 k-points) on 16 vCPUs (AMD EPYC).", "Our DFT code, r²SCAN+rVV10 single point (14 atoms, 324 k-points): 26 s on 16 vCPUs (AMD EPYC).", "Together these used 18 vCPU-minutes."]}}